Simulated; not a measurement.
{"formula": "TiAl2", "space_group": "I4_1/amd", "property": "orbital make-up of the electronic states", "method": {"name": "r²SCAN, with Löwdin's projections of the states", "program": "our DFT code", "known_error": "In our tests on 61 crystals, our DFT code and VASP agreed within 0.05 eV on a centre and 1 point on a share nine times in ten, but another choice of orbitals often changes a share by 10 to 60% of itself, and typically moves a centre by 0.1 eV, or by 0.3 for an early metal's d and 0.7 for a metal's p."}, "notes": ["Our DFT code projects the states on free atoms' orbitals, made orthogonal by Löwdin's method, and our own script averages over energy, so counts and shares are approximate.", "A shell's centre is the mean energy of the middle 80% of its filled states, over all its element's atoms, and its marks are the means around their 10% and 90% points. Its count includes its share of the bonds, so a formally empty shell has one too.", "Energies are from the Fermi level, and states are counted down to −17 eV. A shell may have gaps between its marks, so its centre is a mean and needn't be a level. Weight in a distant band can pull a mark far out, and the centre too.", "Densities of states are of both spins, and are converged to about 5%, except beside narrow peaks and in dips. Those at the Fermi level are averaged over about 0.1 eV, so beside a steep edge they take in its tail.", "The rest of the states lies in shells that aren't named, such as most elements' outer s, or in no orbital, as between the atoms. Most metals' empty p shells aren't projected on, so their neighbours' counts and shares take in part of that weight."], "values": {"filled_shells": {"Ti 3d": {"electrons_per_atom": 3.1, "centre_eV": -1.74, "lower_mark_eV": -4.4, "upper_mark_eV": -0.4}, "Al 3p": {"electrons_per_atom": 2.3, "centre_eV": -3.68, "lower_mark_eV": -7.7, "upper_mark_eV": -1.1}}, "states_at_the_fermi_level_per_eV_per_atom": 0.33, "mean_states_per_eV_per_atom_in_ranges_from_the_fermi_level": {"−1.5 to 0 eV": 0.54, "−0.3 to 0 eV": 0.37, "0 to 0.3 eV": 0.42, "0 to 1.5 eV": 0.68}, "shares_at_the_fermi_level_percent": {"Ti 3d": 71, "Al 3p": 20, "the rest": 9}, "states_at_the_fermi_level_per_eV_per_atom_of_its_element": {"Ti 3d": 0.7, "Al 3p": 0.096}}, "structure": {"origin_choice": 2, "cell": {"a": 3.95, "c": 24.164}, "sites": [["Ti", "8e", 0, 0.25, 0.297], ["Al", "8e", 0, 0.25, 0.125], ["Al", "8e", 0, 0.25, 0.7887]], "relaxed_in": "r²SCAN", "starting_structure": "a calculated one from the Materials Project"}, "ground_state": {"method": "r²SCAN", "program": "our DFT code", "energy_above_hull_meV_per_atom": 0, "magnetic_order": "none"}, "notes_on_the_results": {"notes": ["Within 1.5 eV of the Fermi level the density of states, per eV and atom and averaged over about 0.1 eV, is highest (0.99) at +1.25 eV. Within 1.5 eV of the Fermi level it is lowest (0.32) at −0.05 eV."]}, "run_times": {"this_property": ["Our DFT code, r²SCAN single point with density of states (12 atoms, 9×9×9 k-mesh, 17×17×17 k-mesh for the density of states): 23 s on 16 vCPUs (AMD EPYC)."]}}